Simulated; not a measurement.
{"formula": "LaY2Zn4Si4", "space_group": "Immm", "property": "Bader charges", "method": {"name": "r²SCAN, with Bader's analysis of the density", "program": "our DFT code", "known_error": "In our tests on over 100 crystals, our DFT code's and VASP's mean charges of an element differed by 0.01 e in the median, and by about 0.3 e at most, in perchlorates, where our DFT code's match a calculation with all the electrons."}, "notes": ["Sites are numbered by element in the order of the structure's list, and are given only where an element's atoms differ by 0.05 e or more.", "A Bader charge is not an oxidation state: in a salt it's usually smaller, and in an alloy it also counts how the atoms share the space.", "Our own script averages the atoms' charges, and gives any maximum of the density on a bond between two like atoms of a non-metal or metalloid to those atoms.", "Electrons between the atoms, as in an electride, count as an atom's unless the density has a maximum there."], "structure": {"cell": {"a": 4.16, "b": 4.12, "c": 24.532}, "sites": [["La", "2a", 0, 0, 0], ["Y", "4j", 0.5, 0, 0.3551], ["Zn", "4i", 0, 0, 0.2498], ["Zn", "4j", 0.5, 0, 0.0964], ["Si", "4i", 0, 0, 0.451], ["Si", "4j", 0.5, 0, 0.1913]], "relaxed_in": "r²SCAN", "starting_structure": "a calculated one from the Open Quantum Materials Database"}, "values": {"mean_charges_e": {"La": 1.4, "Y": 1.66, "Zn": -0.27, "Si": -0.91}, "charges_of_unlike_sites_e": {"Zn1": 0.02, "Zn2": -0.57}, "mean_basin_volumes_Å3": {"La": 21.5, "Y": 16.6, "Zn": 17.0, "Si": 21.9}}, "ground_state": {"method": "r²SCAN", "program": "our DFT code", "energy_above_hull_meV_per_atom": 35, "magnetic_order": "none"}, "run_times": {"this_property": ["Our DFT code, r²SCAN single point with Bader charges (11 atoms, 384 k-points): 43 s on 4 vCPUs (AMD EPYC)."]}}